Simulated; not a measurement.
{"formula": "Bi2MgMnO6", "space_group": "R3", "property": "magnetocrystalline anisotropy and orbital moments", "method": {"name": "r²SCAN with spin–orbit coupling, in the projected form, by second variation", "program": "dft", "known_error": "On insulators with first-row d³ or high-spin d⁵ ions in our tests, it missed the measured anisotropy by up to 0.35 meV per magnetic atom. On eight of those in the DFT code, second variation missed by up to 0.13 meV, which was half of that crystal's measured value, and gave the wrong sign for one with a tiny anisotropy. r²SCAN has no unique form for spins that can tilt. On 60 random magnets with small cells, in the DFT code but with older PAW data and coarser k-meshes, the spin–orbit part in its multicollinear form, which we trust less, differed from the projected form's by a median of 21%, and had the other sign for 6. In the projected form, second variation came within 10% of self-consistent runs for 56 of the 58 of those that had both."}, "notes": ["These values belong to the calculated collinear order, which may well not be the real one, and another order would have others.", "Spin–orbit coupling is added to the collinear state by second variation. In r²SCAN the spin moments within atomic spheres are Mn ±2.48 μB. This calculation leaves out the U, so its moments and gap differ from the ground state's. Without spin–orbit coupling, and on a rough k-mesh, the gap is about 2.1 eV.", "With so heavy an element, second variation can be a third off a self-consistent result.", "The anisotropy is for 0 K, and includes the dipolar energy. We haven't tested the orbital moments against measurements.", "The remaining notes are on the crystal's structure and ground state.", "In our tests on oxides, the gap in r²SCAN with a U missed measured ones by 0.5 eV on average, and was about as often too wide as too narrow.", "r²SCAN+U can choose the wrong magnetic order, or give one to a crystal that really has none."], "values": {"anisotropy_constant_MJ_per_m3": 0.09, "anisotropy_energy_meV_per_magnetic_atom": 0.067, "easy_axis": "[−0.12 1 0.03]", "hard_axis": "[1 0.52 0.35]", "direction_is_clear_of_the_known_error": false, "orbital_moments_μB": {"spins along [−0.12 1 0.03]": {"Mn": -0.019}, "spins along [1 0.65 −0.35]": {"Mn": -0.018}}}, "structure": {"cell": {"a": 5.511, "c": 13.634}, "sites": [["Bi", "3a", 0, 0, 0], ["Bi", "3a", 0, 0, 0.4987], ["Mg", "3a", 0, 0, 0.225], ["Mn", "3a", 0, 0, 0.7172], ["O", "9b", 0.1075, 0.773, 0.789], ["O", "9b", 0.1162, 0.3635, 0.2947]], "relaxed_in": "r²SCAN+U (U = 1.7 eV on Mn)", "starting_structure": "a calculated one, made by putting other elements into a structure from the Materials Project or the Crystallography Open Database and relaxing it with the learned potential PET-OMat"}, "ground_state": {"method": "r²SCAN+U", "program": "dft", "energy_above_hull_meV_per_atom": 11, "magnetic_order": "antiferromagnetic"}, "notes_on_the_results": {"notes": ["In the calculated order, spins are opposed in 2/3 of the Mn–Mn pairs at 5.51 Å and in 2/3 at 5.55 Å. The real crystal's pattern can be another.", "The easiest direction comes out as [−0.12 1 0.03]. Spins along [1 0.65 −0.35] cost 0.067 meV per magnetic atom more, and along [1 0.52 0.35], the hardest, 0.187. The barrier between the first two is K = 0.090 MJ/m³. In our tests on insulators semilocal functionals have missed by as much as this K, so which direction is easiest is in some doubt. The order has less symmetry than the crystal, and this is for the domain whose spins are reversed by the shortest step along [110] and kept by that along b.", "In meV per magnetic atom, the energy along [1 0.65 −0.35] less that along [−0.12 1 0.03] is made of +0.056 from spin–orbit coupling in second variation and +0.011 from the dipolar fields between the atoms (without a sample's shape). Half the change in each element's spin–orbit energy is Bi +0.056, Mg +0.000, Mn +0.007, O +0.001. That splits what two elements cause together equally between them, and would add up to the first part if second order were exact.", "Orbital moments are means over a site's atoms, projected on orthogonalised (Löwdin) atomic orbitals, in second variation, and positive where parallel to the atom's spin.", "The dipolar part is summed over the spin density of the run without spin–orbit coupling. It leaves out each atom's field on itself, taking an atom to be all the points that lie nearest to it.", "In its projected form, r²SCAN sees the spin density only along the direction that is being tested, so a tilt of the spins away from that direction has no exchange field.", "The finest k-mesh has 256 points, with a smearing of 0.05 eV. The directions are compared by their free energies at that smearing. The PAW data and the cutoff, of 594 eV, are the defaults of the DFT code."]}, "run_times": {"this_property": ["r²SCAN single point (20 atoms, 32 k-points, spin-polarised): 29 s on 4 vCPUs (Intel Xeon).", "NumPy and SciPy, dipolar sum over the spin density: 13 s on 4 vCPUs (Intel Xeon).", "r²SCAN single point with force-theorem magnetic anisotropy, continued from the converged state, 2 runs (20 atoms, 32 k-points, spin-polarised): 91 s and 5.7 min (256-point k-mesh for the non-self-consistent bands) on 4 vCPUs (Intel Xeon).", "Together these used 32 vCPU-minutes."]}}